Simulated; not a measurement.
{"fragment": "Rh(CF3C(O)CC(CF3)O)", "formula": "RhC5O2F6", "face": "Rh(211)", "about": "Part of a network of reactions for the thermal atomic layer deposition of Rh on itself. The slab was cut from the crystal at rev-vdW-DF2's lattice (a = 3.811 Å), and is 8.4 Å thick, with its lowest 50% of atoms held. It has (111) terraces three atoms wide, between (100) steps. In rev-vdW-DF2's tests of this slab with Cl, CO and an adatom, a finer k-mesh than the energies' moved an energy of adsorption by up to 0.02 eV (1.3%), a wider cell (where the site was the same) by 0.006 eV (0.4%), and more held layers by 0.03 eV (1.7%), where the percentages are of those energies' mean size. The clean slab has no moment in rev-vdW-DF2, but r²SCAN+rVV10 has a magnetic state that is 2 meV an atom lower, which isn't used.", "method": "Plane-wave PAW DFT. rev-vdW-DF2 made the structures and vibrations, from starts that learned potentials proposed, and r²SCAN+rVV10, optB88-vdW and RPBE are single points on those structures. optB88-vdW is close kin to rev-vdW-DF2, so their agreement shows little, and RPBE has no dispersion, so it binds large fragments too weakly. A star marks what is adsorbed. Each fragment is alone in its cell on a clean face, where a film that grows is crowded and rough. Energies are electronic, with no zero-point energy unless they say so. The slab is Rh120, with its lowest 60 atoms held, in a cell of 1.78 nm² by 25 Å, with a dipole correction. Its k-mesh is 2×2 shifted for structures and 2×2 shifted for energies, which are extrapolated from a Gaussian smearing of 0.2 eV. Each energy had a search for lower electronic states. rev-vdW-DF2's also tested for a magnet, and the other methods have spin only where it found one. Free molecules and solids were relaxed in rev-vdW-DF2 too, in cells and meshes of their own, and each method has one cutoff for them and the slab. Atoms count as bonded within 1.22 times the sum of their covalent radii plus 0.1 Å, and hollows of different stacking aren't told apart. Wavenumbers are with the slab held still, so by the reduced mass the stretch of a bond to one of its atoms is too low, by up to about half where that atom is much the lighter.", "search": "The learned potential PET-MAD relaxed 112 starts, which were made by docking it at random sites. It then tried 96 changes to the lowest. Another learned potential relaxed 144 more starts. DFT relaxed 5 of the proposed structures. Its state came from none of those searches' starts, but from a second search or a saddle's descent.", "known_errors": ["Against 9 binding energies of H, O and small molecules on Ru, Rh and Ir, derived from measurements, the mean absolute error was 0.33 eV (29% of the mean size) in rev-vdW-DF2, 0.49 (43%) in r²SCAN+rVV10, 0.33 (29%) in optB88-vdW and 0.29 (25%) in RPBE. In rev-vdW-DF2, all of them were too strong. RPBE's error is mostly that of NH₃ and two alkanes, which it binds too weakly or not at all. In rev-vdW-DF2, 7 differences between them of over 0.2 eV (0.61 on average) were 25% off, and 100% had the right sign. So rev-vdW-DF2 missed our pass mark (0.2 eV and 25%, with differences under 50% off and 85% right in sign). Trends between faces are barely tested. No measured case had a halogen, a precursor or a large ligand, or was on Mo or a compound.", "In all 26 whole reactions that were checked against tabulated enthalpies (of metal halides, carbonyls and RuO₄), all four methods put the way from the gaseous precursor to the film too far uphill, by a mean 1.6 to 1.9 eV a molecule (47% to 57% of the mean size). Their spread doesn't show this error, and how it's shared among the steps is unknown.", "A random 75 early fragments were searched again, about three times as hard and from another seed. In rev-vdW-DF2 that found a state over 0.1 eV lower (3% of a mean formation energy) in 6 of them, by at most 0.8 eV. The larger ones among them had had about 50 to 65 starts on PET-MAD, where later ones have 112."], "first_starts_that_became_something_else_on_PET-MAD": {"Rh* + CF3C(O)CC(CF3)O*": 2}, "formation_energy_eV": {"reaction": "Rh(solid) + 2 H2O(g) + 5 CH4(g) + 6 HF(g) → Rh(CF3C(O)CC(CF3)O)* + 15 H2(g)", "rev-vdW-DF2": 8.99, "r²SCAN+rVV10": 9.43, "optB88-vdW": 8.63, "RPBE": 11.89, "range": "3.26 eV, 33% of their mean size (0.80 eV without RPBE)", "signs": "agree"}, "in_rev-vdW-DF2": {"bonded": "Rh to 5 Rh; O to 1 Rh; C to 1 Rh; C to 2 Rh", "bonds_to_the_slab_Å": {"Rh1–Rh(s)": [2.53, 2.58, 2.6, 2.67, 2.71], "O2–Rh(s)": [2.06], "C3–Rh(s)": [2.29], "C4–Rh(s)": [2.05, 2.07]}, "own_bonds_Å": {"O2–C3": 1.31, "C3–C4": 1.44, "C4–C5": 1.44, "Rh1–O6": 2.08, "C5–O6": 1.26, "C5–C7": 1.54, "C7–F8": 1.36, "C7–F9": 1.35, "C7–F10": 1.35, "C3–C11": 1.53, "C11–F12": 1.35, "C11–F13": 1.36, "C11–F14": 1.35}, "bader_charge_e": -0.69, "bader_charges_e": {"Rh1": 0.24, "O2": -1.0, "C3": 0.69, "C4": -0.23, "C5": 0.86, "O6": -1.04, "C7": 1.77, "F8": -0.62, "F9": -0.61, "F10": -0.63, "C11": 1.76, "F12": -0.61, "F13": -0.63, "F14": -0.63}, "work_function_eV": {"clean": 5.14, "with_it": 5.55}, "d_band_centre_of_the_bonded_atoms_when_clean_eV": -1.76, "largest_move_of_a_slab_atom_Å": 0.14, "wavenumbers_cm-1": "20 26 35 38 54 62 103 120 132 142 156 166 175 197 244 265 284 340 409 453 464 478 492 512 557 580 607 630 683 708 754 825 1021 1071 1081 1102 1128 1137 1221 1226 1332 1429", "poses_and_their_eV_above_it_on_the_structures_mesh": [["Rh to 5 Rh; O to 1 Rh; C to 1 Rh; C to 2 Rh", 0.0], ["Rh to 5 Rh; C to 1 Rh; C to 2 Rh; O to 1 Rh", 0.19], ["Rh to 5 Rh; O to 1 Rh; C to 1 Rh (×2); C to 2 Rh", 0.26], ["Rh to 5 Rh; O to 1 Rh (×2); C to 2 Rh; C to 1 Rh", 0.32], ["Rh to 5 Rh; O to 1 Rh; C to 2 Rh", 0.39]], "structure_Å": "Rh1 0.00 0.00 0.77; O2 -3.90 -3.28 1.40; C3 -2.87 -2.62 1.89; C4 -1.49 -2.92 1.60; C5 -0.30 -2.56 2.32; O6 0.36 -1.49 2.18; C7 0.32 -3.57 3.31; F8 1.43 -4.14 2.77; F9 0.70 -2.95 4.45; F10 -0.55 -4.54 3.62; C11 -3.26 -1.75 3.09; F12 -3.68 -2.53 4.11; F13 -2.23 -0.99 3.54; F14 -4.28 -0.91 2.77; Rh(s) -0.18 1.49 -1.33; Rh(s) 0.37 -1.19 -1.43; Rh(s) 2.22 0.57 -0.67; Rh(s) -2.36 1.02 0.03; Rh(s) -1.92 -1.60 0.07; Rh(s) -3.73 -3.38 -0.64; Rh(s) -1.21 -4.26 0.07"}, "run_times": ["a search for a fragment's poses with the learned potential PET-MAD (134 atoms): 1,497 s on 16 vCPUs (AMD EPYC).", "relaxations with a learned potential, and not DFT (134 atoms): 38 s on one shared H100.", "rev-vdW-DF2 relaxation of a slab, 6 runs (120 to 134 atoms): 124 to 1,936 s each on 16 vCPUs (AMD EPYC, Intel Xeon).", "rev-vdW-DF2 single point on a slab, with a search for lower electronic states, 3 runs (120 to 134 atoms): 351 to 714 s each on 16 vCPUs (AMD EPYC, Intel Xeon).", "r²SCAN+rVV10 single point on a slab, with a search for lower electronic states, 2 runs (120 to 134 atoms): 295 to 1,229 s each on 16 vCPUs (AMD EPYC, Intel Xeon).", "optB88-vdW single point on a slab, with a search for lower electronic states, 2 runs (120 to 134 atoms): 85 to 135 s each on 16 vCPUs (AMD EPYC, Intel Xeon).", "RPBE single point on a slab, with a search for lower electronic states, 2 runs (120 to 134 atoms): 96 to 174 s each on 16 vCPUs (AMD EPYC, Intel Xeon).", "rev-vdW-DF2 force constants of an adsorbate by finite differences in the DFT code, 3 runs (134 atoms): 1,197 to 3,205 s each on 16 vCPUs (AMD EPYC, Intel Xeon)."]}